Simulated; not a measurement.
{"formula": "FeIn2Te3Se", "space_group": "P1", "property": "band gap and magnetic moments under pressure", "method": {"name": "r²SCAN+rVV10, from cells of slightly less and more volume with the shape and atoms relaxed, at 0 K", "program": "dft", "known_error": "In our tests of r²SCAN on nine mostly stiff crystals without moments, the gap's dE/d ln V was on average 1.0 eV from the measured one and its dE/dP 7 meV per GPa, though a soft crystal's error per GPa can be many times that, and those tests say nothing of a magnet's slopes."}, "notes": ["The slopes leave out spin–orbit coupling, which can change them.", "The remaining notes are on the crystal's structure and ground state.", "Without a U, the gap in r²SCAN+rVV10 of a compound with moments on an open d shell can be several times too narrow.", "r²SCAN+rVV10 can choose the wrong magnetic order, or give one to a crystal that really has none."], "caution": "Some of these results are doubtful; see the notes after them.", "values": {"gap_slope_with_pressure_meV_per_GPa": -18.2, "gap_slope_with_log_volume_eV": 0.55, "least_direct_gap_slope_with_log_volume_eV": -0.03, "log_moment_slope_with_log_volume": 0.11, "hydrostatic_bulk_modulus_GPa": 30.0}, "structure": {"cell": {"a": 6.067, "b": 6.12, "c": 7.366, "alpha": 65.58, "beta": 65.7, "gamma": 89.4}, "sites": [["Fe", "1a", 0, 0, 0], ["In", "1a", 0.5169, 0.4737, 0.0131], ["In", "1a", 0.7634, 0.2353, 0.5243], ["Te", "1a", 0.1381, 0.0617, 0.2735], ["Te", "1a", 0.3569, 0.8518, 0.7466], ["Te", "1a", 0.6141, 0.6401, 0.2778], ["Se", "1a", 0.9127, 0.3695, 0.7579]], "relaxed_in": "r²SCAN+rVV10", "starting_structure": "a calculated one from the Open Quantum Materials Database"}, "ground_state": {"method": "r²SCAN+rVV10", "program": "dft", "energy_above_hull_meV_per_atom": 51, "band_gap_eV": 0.51, "band_gap_with_spin_orbit_eV": 0.49, "magnetic_order": "antiferromagnetic"}, "notes_on_the_results": {"notes": ["With 2% less and more volume (steps of 0.02 in ln V), and the shape and atoms relaxed, in the same magnetic order, the pressure changes by +0.63 and −0.57 GPa, which is a bulk modulus of 30.0 GPa. Each 1% of volume changes a by 0.35%, b by 0.30% and c by 0.29%, and the angles too.", "The r²SCAN+rVV10 gap changes by −11 meV when squeezed and by +11 meV when stretched, so dE/d ln V is 0.55 eV and dE/dP is −18.2 meV per GPa.", "The least direct gap changes by +1 meV when squeezed and by −1 meV when stretched, so its dE/d ln V is −0.03 eV and its dE/dP is 1.1 meV per GPa.", "The integral of the spin density's size, which is 0.56 μB per atom, changes by −0.24% when squeezed and by +0.22% when stretched, so d ln m/d ln V is 0.11.", "A slope of under 1 eV in the volume is within the method's error, so even its sign is unsure."]}, "run_times": {"this_property": ["r²SCAN+rVV10 relaxation in a fixed cell, 9 runs (14 atoms, 90 k-points, spin-polarised): from 90 s (3 steps) to 4.7 min (5 steps) on 16 vCPUs (Intel Xeon), summing to 23 min.", "r²SCAN+rVV10 single point with band energies, 3 runs (14 atoms, 90 k-points, bands at 79 k-points, spin-polarised): 45 to 63 s each on 16 vCPUs, summing to 2.5 min.", "Together these used 6.9 vCPU-hours."]}}